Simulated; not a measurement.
{"material": "amorphous Zr₅₇Ta₂₇Si₁₀Nb₆ oxide", "nominal_atomic_percent": {"Nb": 1.9, "O": 68.4, "Si": 3.16, "Ta": 8.53, "Zr": 18.01}, "how_its_cells_were_made": "The learned potential PET-MAD-S 1.6 cooled 6 melts of about 100 atoms (starting temperature 3700 to 4400 K) at 82 to 98 K/ps, with its pressure corrected to DFT's, to 45% of their starting temperature, and then to 300 K in a few ps. VASP, in r²SCAN+rVV10 without spin, then relaxed each glass's atoms and volume at 0 K. Springs kept the hot anions from pairing. So fast a quench leaves more disorder than a real glass has, and the composition may really crystallise or unmix.", "cell": "Number 4 of 6. One cell's values scatter about the glass's.", "atoms_in_the_cell": {"Nb": 3, "O": 70, "Si": 2, "Ta": 9, "Zr": 18}, "structure": {"method": "A learned potential's quench, last relaxed in r²SCAN+rVV10 by our DFT code.", "cubic_cell_side_angstrom": 11.074, "positions_angstrom": {"Nb": [[11.06, 9.19, 7.54], [9.13, 10.92, 9.93], [1.96, 10.6, 1.86]], "O": [[3.18, 6.42, 5.7], [1.16, 4.71, 5.66], [5.88, 1.09, 3.85], [0.48, 2.74, 3.77], [6.4, 8.73, 1.62], [5.95, 9.75, 4.03], [3.86, 4.6, 1.68], [3.88, 0.48, 8.5], [6.01, 0.2, 0.57], [4.64, 7.63, 4.13], [10.03, 2.56, 1.25], [7.98, 1.31, 9.92], [10.79, 5.52, 2.68], [1.47, 1.07, 9.43], [9.23, 5.35, 5.33], [2.23, 6.57, 3.15], [5.57, 5.26, 4.91], [1.9, 2.06, 6.6], [1.69, 9.02, 3.05], [8.05, 0.83, 2.56], [1.11, 10.67, 6.89], [5.79, 6.24, 7.98], [9.63, 8.5, 6.62], [10.52, 4.53, 10.9], [1.45, 3.84, 1.27], [4.66, 0.28, 6.02], [10.42, 0.37, 10.98], [5.62, 6.37, 2.3], [5.66, 9.13, 9.9], [7.24, 2.99, 5.61], [10.01, 10.9, 8.21], [1.02, 9.31, 0.76], [9.68, 7.62, 1.34], [3.19, 9.64, 5.11], [3.13, 4.53, 7.51], [6.95, 7.67, 5.49], [2.79, 0.86, 3.56], [11.03, 7.62, 4.3], [2.34, 9.71, 8.97], [4.34, 8.39, 7.5], [7.96, 3.89, 9.03], [6.4, 3.06, 10.98], [8.45, 9.23, 10.44], [1.39, 8.05, 6.72], [8.29, 9.08, 3.8], [6.57, 6.78, 10.79], [8.19, 5.33, 0.99], [10.56, 2.66, 9.02], [1.91, 3.75, 9.87], [9.17, 3.58, 3.43], [7.24, 0.24, 6.03], [4.55, 5.38, 10.44], [3.27, 10.79, 0.02], [1.3, 6.63, 0.47], [1.69, 1.35, 1.15], [4.6, 2.78, 6.0], [3.93, 10.07, 2.31], [6.22, 2.12, 8.27], [2.67, 6.69, 9.18], [6.56, 3.77, 2.54], [3.73, 8.13, 0.09], [9.42, 0.42, 4.66], [0.04, 8.44, 9.19], [3.14, 3.87, 4.12], [10.31, 2.77, 6.29], [0.28, 11.02, 2.66], [0.01, 5.57, 7.87], [4.35, 2.04, 1.76], [9.15, 6.54, 9.68], [7.84, 6.51, 3.5]], "Si": [[2.78, 0.12, 9.6], [7.1, 2.65, 9.55]], "Ta": [[10.64, 3.99, 4.95], [2.89, 3.49, 6.03], [9.75, 4.45, 1.61], [5.09, 9.66, 0.51], [6.12, 1.74, 6.44], [6.42, 7.89, 3.38], [4.33, 10.93, 4.1], [7.69, 10.9, 4.2], [8.39, 7.4, 11.06]], "Zr": [[9.8, 4.65, 9.05], [2.09, 7.94, 4.7], [4.0, 5.68, 3.47], [7.35, 4.51, 4.26], [0.47, 7.49, 2.18], [5.96, 5.05, 0.79], [9.11, 7.45, 4.93], [10.12, 1.38, 3.02], [1.83, 6.06, 7.42], [6.25, 1.82, 1.77], [1.84, 8.23, 10.36], [2.59, 5.08, 11.07], [0.27, 1.45, 7.58], [4.92, 7.23, 9.44], [3.36, 10.11, 7.12], [5.26, 6.93, 6.25], [2.66, 2.75, 2.46], [0.61, 2.52, 10.85]]}}, "density": {"method": "The volume that VASP's r²SCAN+rVV10 gave after the learned potential's quench.", "known_error": "It was 4% from the measured density (root mean square) in 45 oxide glasses and dense films.", "g_per_cm3": 5.78}, "thermal_conductivity": {"method": "Calculated by the harmonic theory of Allen and Feldman, in r²SCAN+rVV10 without spin, by our plane-wave PAW DFT code. That relaxed the cell's atoms again at its volume, to 0.003 eV/Å, and found its force constants by perturbation theory, at 500 eV and Γ. They were interpolated to 4×4×4 wavevectors, with the long-ranged forces of the Born charges. A mode's diffusivity sums its couplings to the others by the heat flux, and we gave that sum's delta function a Gaussian's standard deviation of 1.1 meV, which is four spacings of the lower half of the modes. The modes have Bose–Einstein statistics, and the structure is frozen at every temperature. Anharmonicity, the long free paths of sound waves, any electrons' heat and a film's interfaces are left out.", "known_error": "It usually reads low, and it failed its check on films. For about 55 bulk oxide glasses at room temperature, it gave a median 0.8 of the measured value, and 0.65 to 1.1 for eight in ten. About a quarter of those were measured as diffusivities, which we multiplied by our own heat capacities. For 19 oxide and nitride films the median was 0.8 too, but that range was 0.5 to 1.6, and it predicted the changes between one laboratory's films no better than assuming none. In–Zn and In–Ga–Zn oxides read 0.45 to 0.75, and no oxide of Hf or Zr could be checked. Other temperatures are nearly unchecked, and the cold values can be much lower still, as Si₃N₄'s was at 100 K.", "at_300_k_w_per_m_k": 0.799, "along_x_y_and_z_at_300_k_w_per_m_k": [0.762, 0.875, 0.761], "by_temperature_w_per_m_k": {"100 K": 0.392, "150 K": 0.544, "200 K": 0.656, "250 K": 0.738, "300 K": 0.799, "400 K": 0.878, "500 K": 0.924, "600 K": 0.951}}, "dielectric_response": {"method": "Perturbation theory in r²SCAN+rVV10 by our DFT code, on a shifted 2×2×2 mesh, with the ions' part from the harmonic modes at Γ. One soft mode can dominate that part in a cell.", "known_error": "These weren't themselves checked against measurements. In 356 oxide cells both constants were a median 2% above those of a method in VASP, whose static constant erred by about 25% against measured oxides. That one was 1.6 to 1.8 times too high for five of nine films with much La or Zr, and only 0.4 to 0.6 of the four highest measured constants, those of Nb₂O₅, SrTa₂O₆, LaLuO₃ and a bismuth borate.", "electronic_dielectric_constant": 4.27, "static_dielectric_constant": 18.1, "mean_born_charges_e": {"Nb": 5.66, "O": -2.44, "Si": 3.89, "Ta": 5.76, "Zr": 5.23}}, "run_times": ["r²SCAN+rVV10 relaxation, perturbation theory with a field and Allen–Feldman sums in our DFT code (102 atoms): 657 s on 16 vCPUs (AMD EPYC)."]}